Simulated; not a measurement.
{"formula": "SrPt(PO4)2", "space_group": "C2/m", "property": "Bader charges", "method": {"name": "r²SCAN, with Bader's analysis of the density", "program": "our DFT code", "known_error": "In our tests on over 100 crystals, our DFT code's and VASP's mean charges of an element differed by 0.01 e in the median, and by about 0.3 e at most, in perchlorates, where our DFT code's match a calculation with all the electrons."}, "notes": ["Sites are numbered by element in the order of the structure's list, and are given only where an element's atoms differ by 0.05 e or more.", "A Bader charge is not an oxidation state: in a salt it's usually smaller, and in an alloy it also counts how the atoms share the space.", "Our own script averages the atoms' charges, and gives any maximum of the density on a bond between two like atoms of a non-metal or metalloid to those atoms.", "The values leave out spin–orbit coupling.", "The remaining notes are on the crystal's structure and ground state.", "In our tests on compounds of Rh, Ir, Pd, Pt or Au with oxygen or a halogen, the gap in r²SCAN was typically 30 to 50% narrower than HSE06's, which may itself be too wide."], "values": {"mean_charges_e": {"Sr": 1.73, "Pt": 1.83, "P": 3.86, "O": -1.41}, "charges_of_unlike_sites_e": {"O1": -1.36, "O2": -1.55, "O3": -1.36}, "mean_basin_volumes_Å3": {"Sr": 17.6, "Pt": 12.0, "P": 2.9, "O": 14.5}}, "structure": {"cell": {"a": 7.9, "b": 5.192, "c": 7.467, "beta": 93.97}, "sites": [["Sr", "2a", 0, 0, 0], ["Pt", "2c", 0, 0, 0.5], ["P", "4i", 0.3707, 0, 0.7092], ["O", "4i", 0.2497, 0, 0.541], ["O", "4i", 0.3039, 0, 0.8933], ["O", "8j", 0.0132, 0.2554, 0.2997]], "relaxed_in": "r²SCAN", "starting_structure": "a calculated one, made by putting other elements into a structure from the Materials Project or the Crystallography Open Database and relaxing it with the learned potential PET-OMat"}, "ground_state": {"method": "r²SCAN", "program": "our DFT code", "energy_above_hull_meV_per_atom": 0, "magnetic_order": "none"}, "run_times": {"this_property": ["Our DFT code, r²SCAN single point with Bader charges (12 atoms, 256 k-points): 20 s on 4 vCPUs (AMD EPYC)."]}}